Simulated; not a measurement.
{"formula": "Ca2CuRuO6", "space_group": "C2", "property": "magnetic ground state among collinear orders", "method": {"name": "r²SCAN", "program": "dft", "known_error": "On insulators without a U in our tests, it told rightly whether a magnet has a net moment or is an antiferromagnet in 124 of 135, missed measured ordered moments by 0.4 μB on average, and gave an order to 9 of 22 that really have none. Its competing phases and elements may have used any of our builds. Put on one zero, their energies agreed within 0.13 meV per atom in nine of ten, but about one magnetic run in fifty ended in another state."}, "notes": ["The moments are spins alone, and a site's is that within a sphere whose radius is about 0.4 of its atom's shortest bond. That holds only a third to three quarters of a 4d or 5d ion's spin.", "r²SCAN binds monovalent Cu in oxides too weakly against divalent Cu and the metal, by about 0.1 eV for each Cu atom in our test against measurement. So it makes Cu₂O unstable against CuO and Cu, though the real one is stable."], "caution": "Some of these results are doubtful; see the notes after them.", "values": {"magnetic_order": "ferrimagnetic", "kind_of_order_is_decided_in_this_method": true, "net_moment_μB_per_formula_unit": 1.0, "magnetisation_T": 0.1, "site_moments_μB": {"Cu": -0.88, "Ru": 1.34}, "list_of_orders": [{"order": "the ground state's order (spins opposed in all of the Cu–Ru pairs at 3.81 Å, all at 3.83 Å and none of the Cu–Cu pairs at 5.40 Å)", "energy_meV_per_magnetic_atom": -63}, {"order": "spins opposed in all of the Cu–Ru pairs at 3.81 Å, half at 3.83 Å and 3/5 of the Cu–Cu pairs at 5.40 Å", "energy_meV_per_magnetic_atom": -47}, {"order": "spins opposed in half of the Cu–Ru pairs at 3.81 Å, half at 3.83 Å and 3/5 of the Cu–Cu pairs at 5.40 Å", "energy_meV_per_magnetic_atom": -34}, {"order": "parallel spins", "energy_meV_per_magnetic_atom": 0}]}, "structure": {"cell": {"a": 9.307, "b": 5.393, "c": 5.46, "beta": 125.55}, "sites": [["Ca", "4c", 0.25, 0, 0.2641], ["Cu", "2a", 0, 0.4945, 0], ["Ru", "2b", 0, 0.9926, 0.5], ["O", "4c", 0.0534, 0.2416, 0.3121], ["O", "4c", 0.0562, 0.7455, 0.3069], ["O", "4c", 0.2449, 0.9741, 0.8411]], "relaxed_in": "r²SCAN", "starting_structure": "a calculated one from the Alexandria database"}, "ground_state": {"method": "r²SCAN", "program": "dft", "energy_above_hull_meV_per_atom": 58}, "notes_on_the_results": {"notes": ["By their coarse meshes of k-points, the list's energies can be several meV off.", "Spins are opposed in all of the Cu–Ru pairs at 3.79 Å and in all at 3.84 Å. The pairs that O bridges at over 140° are Cu–O–Ru at 3.79 Å (148°) and 3.84 Å (155 to 156°), all opposed.", "This is the lowest state found from ten collinear starts. The list's distances and energies, per Cu or Ru atom, are from rougher runs with fewer k-points, on the structure relaxed from parallel spins. With the two compared states relaxed and with the full k-points, this state lies 70 meV per Cu or Ru atom below parallel spins. The list leaves out further states, from −33 up.", "Without a U, the gap in r²SCAN of a compound with moments on an open d shell can be several times too narrow.", "The ground state leaves out spin–orbit coupling, which is strong on Ru, and can change or remove the moments, and with them the order and any gap."]}}